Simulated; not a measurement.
{"formula": "CoPO4", "space_group": "Pna2_1", "property": "orbital make-up of the electronic states", "method": {"name": "r²SCAN+U (U = 2.3 eV on Co), with Löwdin's projections of the states", "program": "our DFT code", "known_error": "In our tests on eleven compounds of Cr to Ni, VASP's U, which acts on other orbitals than our DFT code's, gave the d states 1 to 9 points more of the valence edge, in one made the lowest empty state another band's, and moved the d states' centre up by up to 0.4 eV and the anion's p down by up to 0.6 in the five where those were compared, while another choice of orbitals often changes a share by 10 to 60% of itself."}, "notes": ["Our DFT code projects the states on free atoms' orbitals, made orthogonal by Löwdin's method, and our own script averages over energy, so counts and shares are approximate.", "A shell's centre is the mean energy of the middle 80% of its filled states, over all its element's atoms, and its marks are the means around their 10% and 90% points. Its count includes its share of the bonds, so a formally empty shell has one too.", "What a shell has below the lowest energy that is counted, as in the 2s bands of N, O and F, is left out, so its count can be short.", "Energies are from the valence-band top, and states are counted down to −12 eV. A shell may have gaps between its marks, so its centre is a mean and needn't be a level. Weight in a distant band can pull a mark far out, and the centre too.", "The U lowers the filled states of the shell that it acts on and raises the empty ones, so these figures depend on its size.", "The shares of the highest filled and the lowest empty state are means over any states that are degenerate with them. Those within 0.3 eV can differ, since a flatter band nearby can outweigh that state.", "The rest of the states lies in shells that aren't named, such as most elements' outer s, or in no orbital, as between the atoms. Most metals' empty p shells aren't projected on, so their neighbours' counts and shares take in part of that weight.", "The remaining notes are on the crystal's structure and ground state.", "In our tests on oxides, the gap in r²SCAN with a U missed measured ones by 0.5 eV on average, and was about as often too wide as too narrow.", "r²SCAN+U can choose the wrong magnetic order, or give one to a crystal that really has none."], "caution": "The crystal's structure or ground state is in some doubt; see the notes after the results.", "values": {"filled_shells": {"Co 3d": {"electrons_per_atom": 6.8, "centre_eV": -4.24, "lower_mark_eV": -7.1, "upper_mark_eV": -0.7}, "P 3p": {"electrons_per_atom": 1.0, "centre_eV": -4.95, "lower_mark_eV": -6.7, "upper_mark_eV": -2.2}, "O 2p": {"electrons_per_atom": 5.1, "centre_eV": -2.76, "lower_mark_eV": -6.7, "upper_mark_eV": -0.4}}, "shares_within_0.3_eV_of_the_valence_band_top_percent": {"O 2p": 79, "Co 3d": 19, "the rest": 2}, "shares_within_0.3_eV_of_the_conduction_band_bottom_percent": {"Co 3d": 74, "O 2p": 24, "P 3p": 1, "the rest": 1}, "shares_of_the_highest_filled_state_percent": {"O 2p": 80, "Co 3d": 18, "the rest": 2}, "shares_of_the_lowest_empty_state_percent": {"Co 3d": 77, "O 2p": 20, "P 3p": 2, "the rest": 1}}, "structure": {"cell": {"a": 10.43, "b": 5.08, "c": 6.657}, "sites": [["Co", "4a", 0.1527, 0.1667, 0], ["P", "4a", 0.0963, 0.6687, 0.2552], ["O", "4a", 0.0433, 0.2516, 0.7942], ["O", "4a", 0.1028, 0.3708, 0.2166], ["O", "4a", 0.1448, 0.8126, 0.0669], ["O", "4a", 0.1769, 0.7346, 0.4423]], "relaxed_in": "r²SCAN+U (U = 2.3 eV on Co)", "starting_structure": "a calculated one from the Materials Project"}, "ground_state": {"method": "r²SCAN+U", "program": "our DFT code", "energy_above_hull_meV_per_atom": 68, "magnetic_order": "antiferromagnetic"}, "notes_on_the_results": {"notes": ["The remaining notes are on the crystal's structure and ground state.", "Another structure of this formula, one from the Materials Project in space group Cmcm, lies 53 meV per atom below the crystal.", "Another structure of this formula, one from the Materials Project in space group Pnma, lies 46 meV per atom below the crystal.", "The electrons with a U may settle in several states, and this is the lowest that a search found in this cell."]}, "run_times": {"this_property": ["Our DFT code, r²SCAN+U single point with density of states (24 atoms, 60 k-points, 594-point k-mesh for the density of states, spin-polarised): 3.1 min on 16 vCPUs (AMD EPYC)."]}}